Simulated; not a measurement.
{"formula": "PdAg4Au5", "space_group": "P-1", "property": "relaxed structure and formation energy", "method": {"name": "r²SCAN", "program": "dft", "known_error": "On alloys and other crystals with few anions or none in our tests, it missed measured formation enthalpies by 0.05 eV per atom and volumes by 1.5% on average. Its competing phases and elements may have used any of our builds. Put on one zero, their energies agreed within 0.13 meV per atom in nine of ten, but about one magnetic run in fifty ended in another state."}, "notes": ["A learned potential took the relaxation's first steps, and DFT finished it. No distortion of lower symmetry was looked for, except any that an order of spins or orbitals brings, so the crystal may be unstable against one.", "The values with spin–orbit coupling rest on a further run, with no atom moved. All the others leave it out.", "The hull is built from a list of measured and predicted phases of these elements, in the same method. Most of those were relaxed by a learned potential and then loosely by DFT, which in a few left the potential's cell as it was.", "In our tests the cohesive energies of 22 transition metals missed by 0.4 eV per atom on average, and a compound carries its elements' errors in proportion.", "The states at the Fermi level are averaged over about 0.1 eV.", "A label such as Ag1 counts that element's sites, in the structure's order.", "The formation energy is relative to fcc Pd (ferromagnetic in r²SCAN, unlike the real metal; the moments lower that metal by about 10 meV per Pd atom), fcc Ag and fcc Au."], "values": {"formation_energy_eV_per_atom": -0.083, "energy_above_hull_meV_per_atom": 13, "cohesive_energy_eV_per_atom": 3.35, "band_gap_eV": 0.0, "states_at_fermi_level_per_eV_per_atom": 0.28, "unenhanced_sommerfeld_coefficient_mJ_per_K2_per_mol_of_atoms": 0.65, "density_g_per_cm3": 14.78, "volume_Å3_per_atom": 17.11, "magnetic_order": "none", "formation_energy_with_spin_orbit_eV_per_atom": -0.083, "band_gap_with_spin_orbit_eV": 0.0, "states_at_fermi_level_with_spin_orbit_per_eV_per_atom": 0.28, "dimensions_of_bonding": 3, "is_polar": false, "nearest_neighbours_Å": {"Au–Au": 2.85, "Ag–Ag": 2.86, "Ag–Au": 2.87, "Pd–Au": 2.87}, "neighbours": {"Pd": "6 Au (4 at 2.87 and 2 at 2.88 Å) and 6 Ag (4 at 2.88 and 2 at 2.89 Å) [cuboctahedron]", "Ag1": "4 Ag at 2.87 to 2.91 Å, 1 Pd at 2.88 Å and 7 Au at 2.89 to 2.93 Å [cuboctahedron]", "Ag2": "5 Ag at 2.86 to 2.90 Å, 5 Au (1 at 2.87, 1 at 2.88 and 3 at 2.90 Å) and 2 Pd at 2.88 and 2.89 Å [cuboctahedron]", "Au1": "6 Ag (2 at 2.89 and 4 at 2.90 Å) and 6 Au (2 at 2.90 and 4 at 2.91 Å) [cuboctahedron]", "Au2": "1 Pd at 2.87 Å, 7 Au at 2.88 to 2.94 Å and 4 Ag (1 at 2.88, 2 at 2.89 and 1 at 2.93 Å) [cuboctahedron]", "Au3": "5 Au at 2.85 to 2.94 Å, 2 Pd at 2.87 and 2.88 Å and 5 Ag at 2.87 to 2.91 Å [cuboctahedron]"}, "lowest_mixture_of_other_formulas": [{"formula": "AgAu", "space_group": "P4/mmm", "share_of_atoms": 0.6, "formation_energy_eV_per_atom": -0.079, "structure_is_by_analogy": true}, {"formula": "PdAgAu2", "space_group": "P4/mmm", "share_of_atoms": 0.4, "formation_energy_eV_per_atom": -0.122, "structure_is_from": "Alexandria"}], "energy_above_that_mixture_meV_per_atom": 13}, "structure": {"cell": {"a": 5.001, "b": 5.019, "c": 7.65, "alpha": 70.88, "beta": 70.91, "gamma": 80.5}, "sites": [["Pd", "1a", 0, 0, 0], ["Ag", "2i", 0.0994, 0.5018, 0.2981], ["Ag", "2i", 0.297, 0.4994, 0.9019], ["Au", "1h", 0.5, 0.5, 0.5], ["Au", "2i", 0.1982, 0.9989, 0.6039], ["Au", "2i", 0.4005, 0.0007, 0.1967]], "relaxed_in": "r²SCAN", "before_relaxation": {"source": "a calculated one from the Alexandria database", "space_group": "P-1", "cell": {"a": 5.062, "b": 5.07, "c": 7.686, "alpha": 71.26, "beta": 71.01, "gamma": 81.29}, "sites": [["Pd", "1a", 0, 0, 0], ["Ag", "2i", 0.0997, 0.5022, 0.2983], ["Ag", "2i", 0.2967, 0.4998, 0.9015], ["Au", "1h", 0.5, 0.5, 0.5], ["Au", "2i", 0.1977, 0.9996, 0.6035], ["Au", "2i", 0.401, 0.001, 0.1968]]}}, "notes_on_the_results": {"notes": ["Another structure of this formula, one from Alexandria in space group P4/mmm, lies 8 meV per atom below the crystal. That structure has a formation energy of −0.090 eV per atom and 17.1 Å³ per atom, and is listed with 10 atoms in its primitive cell. On its own mesh of k-points, that structure's gap is zero in r²SCAN.", "No lower state came from starting with parallel or opposed spins."]}, "run_times": {"relaxation_and_ground_state": ["The learned potential PET-MAD, first guess at the structure, which DFT may not use (10 atoms): 13 s on 4 vCPUs (AMD EPYC).", "r²SCAN single point (10 atoms, 72 k-points, spin-polarised): 26 s on 4 vCPUs (Intel Xeon).", "r²SCAN single point, 14 runs: from 6 s (10 atoms, 240 k-points, light settings) to 74 s (20 atoms, 108 k-points, spin-polarised, light settings) on 16 vCPUs, summing to 5.0 min.", "r²SCAN relaxation, 2 runs (10 atoms, 5 steps): 11 s (240 k-points) and 25 s (540 k-points) on 16 vCPUs (AMD EPYC).", "r²SCAN single point with band energies (10 atoms, 300 k-points, bands at 725 k-points): 29 s on 16 vCPUs (AMD EPYC).", "r²SCAN single point with density of states (10 atoms, 140 k-points, 1,120-point k-mesh for the density of states): 12 s on 16 vCPUs (AMD EPYC).", "r²SCAN+SOC single point with density of states (10 atoms, 140 k-points, 1,120-point k-mesh for the density of states): 84 s on 16 vCPUs (AMD EPYC).", "Together these used 2.1 vCPU-hours."]}}